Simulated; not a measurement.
{"formula": "HfZr2Ir", "space_group": "I-42m", "property": "magnetic ground state among collinear orders", "method": {"name": "r²SCAN", "program": "dft", "known_error": "On metals with no moment on V to Ni or in an f shell in our tests, it told rightly whether a magnet has a net moment or is an antiferromagnet in 4 of 7, gave moments to 7 of 18 that have no magnetic order, and made weak magnets' moments several times too large. Its competing phases and elements may have used any of our builds. Put on one zero, their energies agreed within 0.13 meV per atom in nine of ten, but about one magnetic run in fifty ended in another state."}, "notes": ["The moments are spins alone, and a site's is that within a sphere whose radius is about 0.4 of its atom's shortest bond.", "A label such as Zr2 counts that element's sites, in the structure's order.", "The values with spin–orbit coupling rest on a further run, with no atom moved and the spins started along c. All the others leave it out.", "The polarisation is averaged over about 0.1 eV."], "caution": "Some of these results are doubtful; see the notes after them.", "structure": {"cell": {"a": 10.735, "c": 5.716}, "sites": [["Hf", "8i", 0.2054, 0.2054, 0.2603], ["Zr", "8f", 0.3529, 0, 0], ["Zr", "8i", 0.096, 0.096, 0.7631], ["Ir", "8g", 0.2914, 0, 0.5]], "relaxed_in": "r²SCAN", "starting_structure": "a calculated one, made by putting other elements into a structure from the Materials Project or the Crystallography Open Database and relaxing it with the learned potential PET-OMat"}, "values": {"magnetic_order": "ferromagnetic", "kind_of_order_is_decided_in_this_method": false, "net_moment_μB_per_formula_unit": 0.27, "magnetisation_T": 0.039, "site_moments_μB": {"Zr2": 0.14}, "spin_polarisation_at_fermi_level_percent": 6, "with_spin_orbit": {"net_spin_moment_μB_per_formula_unit": 0.27}, "without_it_on_the_same_k_points": {"net_spin_moment_μB_per_formula_unit": 0.3}, "list_of_orders": [{"order": "parallel spins", "energy_meV_per_magnetic_atom": 0}, {"order": "spins opposed in all of the Zr2–Zr2 pairs at 3.40 Å", "energy_meV_per_magnetic_atom": 3.2}, {"order": "no moments", "energy_meV_per_magnetic_atom": 6.9}]}, "ground_state": {"method": "r²SCAN", "program": "dft", "energy_above_hull_meV_per_atom": 33}, "notes_on_the_results": {"notes": ["By their coarse meshes of k-points, the list's energies can be several meV off.", "The magnetic order is undecided, since the lowest states are too close to rank with confidence. The values are for one of them. DFT often gives a metal weak moments that the real one lacks, so this one's may not be real.", "No state is clearly lower than this one, of those found from 13 collinear starts. The list's distances and energies, per magnetic atom, are from rougher runs with fewer k-points, on the structure relaxed from parallel spins. With the full k-points, and relaxed only where that promised a gain, the best other state lies 2.4 meV per magnetic atom higher. One rougher run, whose opposed spins are slight within the atomic spheres, ended 2.2 meV per magnetic atom above parallel spins, and isn't counted among the other states. The atoms that count as magnetic here are half of the Zr."]}}